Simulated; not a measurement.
{"formula": "Ce4PuN5", "space_group": "I4/mmm", "property": "relaxed structure and formation energy", "method": {"name": "r²SCAN", "program": "dft", "known_error": "On compounds of Pa to Cm in our tests, with or without rVV10, it missed over 50 measured formation enthalpies by 0.07 to 0.08 eV per atom and 147 volumes by 2.2% on average."}, "notes": ["A learned potential took the relaxation's first steps, and DFT finished it. No distortion of lower symmetry was looked for, except any that an order of spins or orbitals brings, so the crystal may be unstable against one.", "The values with spin–orbit coupling rest on a further run, with no atom moved and the spins started along c. All the others leave it out. With Pa to Cm we haven't tested the coupling's effect on the formation energy against measurement, and it can differ much between functionals and between programs.", "The hull is built from a list of measured and predicted phases of these elements, in the same method. Most of those were relaxed by a learned potential and then loosely by DFT, which in a few left the potential's cell as it was.", "In our tests the cohesive energies of Th to Cm missed by up to 1 eV per atom.", "The density takes Pu's mass number as 244.", "The states at the Fermi level are averaged over about 0.1 eV.", "A label such as Ce1 counts that element's sites, in the structure's order.", "The formation energy is relative to fcc Ce, distorted δ-Pu (not its usual form, antiferromagnetic in r²SCAN, unlike the real metal) and N₂ molecules.", "Our list of phases has no other structure of this formula, so none was compared.", "r²SCAN leaves the 4f electron of trivalent Ce at the Fermi level, which can make an insulator a metal. A partly filled 4f shell has several states in r²SCAN, and a calculation can end in one that is up to 0.1 eV per atom above the lowest.", "A partly filled 5f shell has several states in r²SCAN, and a calculation can end in one that is up to 0.1 eV per atom above the lowest, with another gap and another ranking of the magnetic orders. In our tests, r²SCAN's volumes for metals with moments on plutonium ran from 6% too small to 10% too large.", "The moments on plutonium are the spins alone, without the orbital moment, which opposes the spin and is usually as large or larger. The real moments on plutonium, and their order, may be quite different, and in many such metals they vanish. With five 5f electrons plutonium's real moment is about 1 μB at most, and with six it is zero, so a larger spin here doesn't mean a larger real moment.", "Plutonium has no stable isotope, so this crystal is radioactive.", "DFT can miss strong correlation in the 5f bands of plutonium, so the real states at the Fermi level may be quite different.", "r²SCAN can give a metal moments that are too large, or that the real one lacks, and can choose the wrong order.", "The moment on Ce is the spin alone, without the orbital moment, which opposes the spin and is usually larger."], "caution": "Some of these results are doubtful; see the notes after them.", "structure": {"cell": {"a": 3.568, "c": 25.267}, "sites": [["Ce", "4e", 0, 0, 0.1995], ["Ce", "4e", 0, 0, 0.401], ["Pu", "2a", 0, 0, 0], ["N", "2b", 0, 0, 0.5], ["N", "4e", 0, 0, 0.0993], ["N", "4e", 0, 0, 0.3008]], "relaxed_in": "r²SCAN", "before_relaxation": {"source": "a calculated one, made by putting other elements into a structure from the Materials Project or the Crystallography Open Database and relaxing it with the learned potential PET-OMat", "space_group": "I4/mmm", "cell": {"a": 3.551, "c": 25.185}, "sites": [["Ce", "4e", 0, 0, 0.1998], ["Ce", "4e", 0, 0, 0.4006], ["Pu", "2a", 0, 0, 0], ["N", "2b", 0, 0, 0.5], ["N", "4e", 0, 0, 0.0982], ["N", "4e", 0, 0, 0.3003]]}}, "values": {"formation_energy_eV_per_atom": -1.663, "energy_above_hull_meV_per_atom": 16, "cohesive_energy_eV_per_atom": 5.97, "band_gap_eV": 0.0, "states_at_fermi_level_per_eV_per_atom": 0.83, "unenhanced_sommerfeld_coefficient_mJ_per_K2_per_mol_of_atoms": 1.97, "density_g_per_cm3": 9.03, "volume_Å3_per_atom": 16.08, "magnetic_order": "ferromagnetic", "kind_of_order_is_decided_in_this_method": false, "net_moment_μB_per_formula_unit": 7.55, "formation_energy_with_spin_orbit_eV_per_atom": -1.67, "band_gap_with_spin_orbit_eV": 0.0, "states_at_fermi_level_with_spin_orbit_per_eV_per_atom": 0.95, "dimensions_of_bonding": 3, "is_polar": false, "nearest_neighbours_Å": {"Ce–N": 2.5, "Pu–N": 2.51}, "neighbours": {"Ce1": "6 N (4 at 2.52, 1 at 2.53 and 1 at 2.56 Å) and 12 Ce (4 at 3.57, 4 at 3.58 and 4 at 3.59 Å) [CeN₆ octahedron]", "Ce2": "6 N (1 at 2.50, 4 at 2.52 and 1 at 2.53 Å), 4 Pu at 3.55 Å and 8 Ce (4 at 3.57 and 4 at 3.58 Å) [CeN₆ octahedron]", "Pu": "6 N (2 at 2.51 and 4 at 2.52 Å), 8 Ce at 3.55 Å and 4 Pu at 3.57 Å [PuN₆ octahedron]", "N1": "2 Ce at 2.50 Å and 4 Pu at 2.52 Å", "N2": "1 Pu at 2.51 Å and 5 Ce (4 at 2.52 and 1 at 2.53 Å)", "N3": "6 Ce (4 at 2.52, 1 at 2.53 and 1 at 2.56 Å)"}, "lowest_mixture_of_other_formulas": [{"formula": "CeN", "space_group": "Fm-3m", "share_of_atoms": 0.6, "formation_energy_eV_per_atom": -1.7, "structure_is_from": "the Materials Project"}, {"formula": "CePuN2", "space_group": "R-3m", "share_of_atoms": 0.4, "formation_energy_eV_per_atom": -1.648, "structure_is_by_analogy": true}], "energy_above_that_mixture_meV_per_atom": 16}, "notes_on_the_results": {"notes": ["Through its 6 N, Ce1 shares edges with 12 Ce, and corners with 5 Ce (Ce–N–Ce 180°) and 1 Pu. Through its 6 N, Ce2 shares edges with 8 Ce and 4 Pu, and corners with 6 Ce (Ce–N–Ce 180°). Through its 6 N, Pu shares edges with 8 Ce and 4 Pu, and corners with 2 Ce and 4 Pu (Pu–N–Pu 180°).", "The relaxed crystal is itself among the listed phases, one from Alexandria.", "The magnetic order is undecided, since the lowest states are too close to rank with confidence."]}, "run_times": {"relaxation_and_ground_state": ["r²SCAN single point, 12 runs (10 atoms, spin-polarised): from 54 s (81 k-points) to 6.3 min (256 k-points, light settings) on 4 vCPUs (Intel Xeon), summing to 33 min.", "r²SCAN single point, 20 runs (spin-polarised): from 22 s (20 atoms, 128 k-points, light settings) to 7.0 min (20 atoms, 196 k-points, light settings) on 16 vCPUs (Intel Xeon), summing to 47 min.", "r²SCAN relaxation, 2 runs (10 atoms, spin-polarised): 95 s (256 k-points, 7 steps) and 2.3 min (576 k-points, 5 steps) on 16 vCPUs (Intel Xeon).", "r²SCAN single point with band energies (10 atoms, 576 k-points, bands at 151 k-points, spin-polarised): 65 s on 16 vCPUs (Intel Xeon).", "r²SCAN single point with density of states (10 atoms, 144 k-points, 1,152-point k-mesh for the density of states, spin-polarised): 32 s on 16 vCPUs (Intel Xeon).", "r²SCAN+SOC single point with density of states (10 atoms, 144 k-points, 1,152-point k-mesh for the density of states): 3.4 min on 16 vCPUs (Intel Xeon).", "Together these used 17 vCPU-hours."]}}